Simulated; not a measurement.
{"formula": "NaBa2O", "space_group": "Cmme", "property": "relaxed structure and formation energy", "method": {"name": "r²SCAN+rVV10", "program": "dft", "known_error": "On compounds with a large volume per atom in our tests, it missed measured formation enthalpies by 0.06 eV per atom and volumes by 1.7% on average."}, "notes": ["A learned potential took the relaxation's first steps, and DFT finished it. No distortion of lower symmetry was looked for, except any that an order of spins or orbitals brings, so the crystal may be unstable against one.", "The hull is built from a list of measured and predicted phases of these elements, in the same method. Most of those were relaxed by a learned potential and then loosely by DFT, which in a few left the potential's cell as it was.", "The states at the Fermi level are averaged over about 0.1 eV.", "The formation energy is relative to bcc Na, bcc Ba and O₂ molecules.", "Our list of phases has no other structure of this formula, so none was compared."], "structure": {"cell": {"a": 6.554, "b": 15.296, "c": 7.084}, "sites": [["Na", "4g", 0, 0.25, 0.3227], ["Ba", "8m", 0, 0.0863, 0.811], ["O", "4a", 0.25, 0, 0]], "relaxed_in": "r²SCAN+rVV10", "before_relaxation": {"source": "a calculated one from the Materials Project", "space_group": "Cmme", "cell": {"a": 6.673, "b": 15.525, "c": 7.042}, "sites": [["Na", "4g", 0, 0.25, 0.3124], ["Ba", "8m", 0, 0.086, 0.8083], ["O", "4a", 0.25, 0, 0]]}}, "values": {"formation_energy_eV_per_atom": -1.433, "energy_above_hull_meV_per_atom": 0, "cohesive_energy_eV_per_atom": 3.54, "band_gap_eV": 0.0, "states_at_fermi_level_per_eV_per_atom": 0.49, "unenhanced_sommerfeld_coefficient_mJ_per_K2_per_mol_of_atoms": 1.16, "density_g_per_cm3": 2.93, "volume_Å3_per_atom": 44.39, "magnetic_order": "none", "dimensions_of_bonding": 3, "is_polar": false, "nearest_neighbours_Å": {"Ba–O": 2.49, "Na–Na": 4.13}, "neighbours": {"Na": "2 Na at 4.13 Å and 8 Ba (4 at 4.23, 2 at 4.27 and 2 at 4.41 Å)", "Ba": "2 O at 2.49 Å (82° apart), 5 Ba (1 at 3.76, 2 at 4.21 and 2 at 4.23 Å) and 4 Na (2 at 4.23, 1 at 4.27 and 1 at 4.41 Å)", "O": "4 Ba at 2.49 Å [OBa₄ tetrahedron, angles 98 to 116°]"}, "lowest_mixture_of_other_formulas": [{"formula": "NaBa", "space_group": "Fd-3m", "share_of_atoms": 0.5, "formation_energy_eV_per_atom": -0.022, "structure_is_from": "the Materials Project"}, {"formula": "BaO", "space_group": "Fm-3m", "share_of_atoms": 0.5, "formation_energy_eV_per_atom": -2.831, "structure_is_from": "the Materials Project"}], "energy_above_that_mixture_meV_per_atom": -7}, "notes_on_the_results": {"notes": ["No moments survive from a start with parallel spins."]}, "run_times": {"relaxation_and_ground_state": ["r²SCAN+rVV10 single point, 3 runs (8 atoms): from 8 s (96 k-points, light settings) to 1.9 min (96 k-points, spin-polarised, light settings) on 4 vCPUs (AMD EPYC), summing to 2.5 min.", "r²SCAN+rVV10 relaxation, 2 runs (8 atoms): 40 s (300 k-points, 7 steps) and 88 s (120 k-points, 10 steps) on 16 vCPUs (AMD EPYC).", "r²SCAN+rVV10 single point with band energies (8 atoms, 144 k-points, bands at 127 k-points): 12 s on 16 vCPUs (AMD EPYC).", "Together these used 47 vCPU-minutes."]}}